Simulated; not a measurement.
{"formula": "BiCu3S3", "space_group": "P2_12_12_1", "property": "the electronic and static permittivities, Born charges and optical vibrations at Γ", "method": {"name": "the dielectric response, starting from the crystal as relaxed in revPBE", "program": "our DFT code", "run_in": "revPBE", "as_run": ["Our DFT code calculated the response to a field and the vibrations at Γ by perturbation theory in revPBE, for the relaxed crystal. The k-mesh may be coarse for the vibrations. It wasn't refined further, since a small error in their forces would change the static permittivity by under 4%."], "by_quantity": ["birefringence: revPBE, of the electrons alone, at long wavelengths; in size", "refractive index: revPBE, of the electrons alone, at long wavelengths"], "in_general": "Perturbation theory gives the electronic permittivity and, except in most magnets, the Born charges. Where it can't take the ground state's functional, another stands in. Harmonic vibrations give the ions' part. Against measurements, r²SCAN's electronic permittivity was typically 5% off (HSE06's 2%), at worst 31% high or 66% low, and the top frequency 3%. Across 120 crystals, r²SCAN's static permittivity was typically 4% off below 20, and 21% above. Our DFT code gives the electrons' response and force constants. A repeat uses VASP. Our own scripts take slopes where runs give only forces or Berry phases, impose symmetry and sum rules, find the modes, and apply Gonze and Lee's formulas."}, "notes": ["Our DFT code calculated the response to a field and the vibrations at Γ by perturbation theory in revPBE, for the relaxed crystal. The k-mesh may be coarse for the vibrations. It wasn't refined further, since a small error in their forces would change the static permittivity by under 4%."], "caution": "Some of these results are doubtful; see the notes after them.", "values": {"electronic_permittivity": 10.42, "static_permittivity": 13.9, "refractive_index": 3.228, "birefringence": 0.409, "lowest_optical_vibration_at_Γ_in_cm⁻¹": 20, "highest_vibration_at_Γ_without_the_longitudinal_shift_in_cm⁻¹": 314, "highest_vibration_at_Γ_with_the_longitudinal_shift_in_cm⁻¹": 314}, "structure": {"cell": {"a": 6.811, "b": 8.229, "c": 10.459}, "sites": [["Bi", "4a", 0.1276, 0.2164, 0.2673], ["Cu", "4a", 0.0202, 0.5693, 0.5392], ["Cu", "4a", 0.0728, 0.1736, 0.5933], ["Cu", "4a", 0.1376, 0.3597, 0.9103], ["S", "4a", 0.0873, 0.8069, 0.429], ["S", "4a", 0.0968, 0.8366, 0.052], ["S", "4a", 0.1086, 0.5513, 0.7532]], "relaxed_in": "revPBE", "starting_structure": "a measured one from the Crystallography Open Database"}, "notes_on_the_results": {"notes": ["Electronic permittivity ε∞, with the ions held: 10.56 along a, 9.04 along b and 11.67 along c, with a mean of 10.42. Well below the gap and above the vibrations, the mean gives a refractive index of 3.228, and the birefringence is 0.409. In revPBE, whose gaps are usually too narrow, the least direct gap is only 0.92 eV, and spin–orbit coupling is left out, so the index and the figures that follow from it may be far off.", "Born charges in e, as means over directions, with their range over an element's sites: Bi +2.97, Cu +0.56 to +0.64, S −1.72 to −1.53.", "Static permittivity, with the ions free and the cell held: 13.2 along a, 10.8 along b and 17.6 along c, with a mean of 13.9. Of the 3.46 that the ions add to the mean, 0.61 comes from the vibration at 31 cm⁻¹ (kinetic energy 66% Cu, 21% S and 13% Bi), 0.35 from that at 209 cm⁻¹ (77% S and 20% Cu) and 0.34 from that at 216 cm⁻¹ (80% S and 18% Cu). The polar vibrations' mean frequency, weighted by what each adds and taken over inverse squares, is 63 cm⁻¹.", "Optical vibrations at Γ, without the longitudinal shift, run from 20 to 314 cm⁻¹, and number 81. The lowest one's kinetic energy is 48% Bi, 37% Cu and 16% S, and the highest one's 87% S and 12% Cu. With the field that a long polar wave brings, the highest frequency in any direction is 314 cm⁻¹."], "on_the_method": {"caveats": ["In revPBE, whose gaps are usually too narrow, the least direct gap is only 0.92 eV, and spin–orbit coupling is left out, so the index and the figures that follow from it may be far off."]}}, "run_times": {"this_calculation": ["Our DFT code, revPBE DFPT Γ-point phonons, permittivity and Born charges with their ground state (28 atoms, 54 k-points, 54-point k-mesh for the density and further k-points of its own for the field's response): 6.0 min on 16 vCPUs (AMD EPYC)."]}}